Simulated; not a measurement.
{"film": "amorphous In–Ga oxide (In:Ga = 2:1)", "defect": "one added H", "method": "Plane-wave PAW DFT in VASP 6.6.1, with the potentials In_d, Ga_d_GW, Zn, O and H, at 450 eV, in a periodic amorphous cell of about 72 metal atoms, made self-consistent at the one k-point (¼, ¼, ¼). Each run begins with a rough one in PBEsol, which in a charged cell gives a BRMIX warning, as it starts from neutral atoms. Every run is a single point at a structure that r²SCAN relaxed in our DFT code, in a cell that a learned potential had quenched. A defect's structure is a minimum from a search about one site. It needn't be the lowest there, nor its charge the stable one. The cell has one defect for about 100 O, and a uniform background cancels any charge. Its O are matched to the perfect film's by the least movement, which also names any vacant site, and a distance from the defect is from the nearest of that site and its H. r²SCAN and LAK are meta-GGAs, and HSE06 is a screened hybrid. A quadrupole coupling, as NMR sees it, is C_Q = eQV_zz/h, where V_zz is the largest principal value in size of the electric field gradient at the nucleus, with the atoms at rest and no spin. η is that tensor's asymmetry, from 0 to 1, and near 1 the sign of C_Q means little. Q is 2.85783 for ²H, −25.58 for ¹⁷O, 772 for ¹¹⁵In, 107 for ⁷¹Ga and 122 for ⁶⁷Zn, in mb (Pyykkö, Mol. Phys. 116, 1328, 2018), the last good to 8%. The cores are frozen, so their polarisation is left out. The atoms described are any H, any hydroxyl's O, the nearest metal to any H on metal and, where electrons are trapped, the nearby metal or pair of metals whose spheres gain most s electrons in r²SCAN. Beside an H, those must also match the metals that hold the electrons in our DFT code. If that leaves no O or no metal, the most changed one is added, which is that within 4 Å whose 1s level the defect moves most, up or down. In, Ga and Zn count as bonded to O within 2.65, 2.35 and 2.5 Å, and to H within 2.45, 2.2 and 2.25, and H to O within 1.3.", "film's_making": "The film is modelled by 8 cubic, periodic and stoichiometric cells of 180 atoms, with no surface and no hydrogen of their own. A learned potential cooled each from a melt, at 10 K/ps from 1,900 to 700 K, at no pressure. r²SCAN relaxed the cells to zero pressure, though a cube keeps a shear stress of about 1 GPa, and aged them: it put a vacancy (neutral, and +2) or a proton at each O, or a hydride beside each metal atom, relaxed, undid that and relaxed again, and kept any form that was over 0.04 eV lower with no O–O or metal–metal bond. A wider search can still find lower ones. A sputtered or ALD film isn't made so, and its structure may differ.", "known_errors": "Against PySCF's r²SCAN with all electrons in 11 small molecules, the gradients at In, Ga and Zn were on average 10 to 12% too small with the usual potentials, and 2 to 4% with semicore ones, which free the next s and p shells. With either they were about 4% too small at O, and 3% too large at H. In four cells of amorphous InGaZnO₄, semicore potentials raised In's by 10%, Ga's by 9% and Zn's by 4%. No value here is corrected for that. In five defects' cells with the usual potentials, a cutoff of 600 eV or four k-points moved an element's in r²SCAN by under 1% on average. No larger cell was tried, and no second code has repeated a film.", "lab_check": "Against seven measured couplings of Zn, Ga and O in crystalline oxides and hydroxides, r²SCAN's median miss was 20%, which misses our bar of 15%, LAK's 20% and HSE06's 18%. r²SCAN's were 20 to 26% too small at three Ga, 43% at the one Zn, and up to 17% too large at three O. With semicore potentials, which we tried afterwards, its median miss was 18%. We found none at In or H, or in a film.", "series": "Quadrupole couplings: added H atoms in amorphous In–Ga oxide (In:Ga = 2:1)", "cell": {"name": "cell 3, site 146", "atoms_with_no_defect": "In48 Ga24 O108", "side_Å": 13.19, "film's_density_g/cm³": 6.44}, "charge": "−1", "hydrogen_is": "H on metal", "atoms_within_4_Å_of_the_defect_or_described_below,_by_their_numbers_in_this_cell,_xyz_in_Å": "H 180: 0.00 0.00 0.00; In 0: 1.22 -0.50 -1.30; In 31: -1.60 0.46 1.00; O 93: -1.96 0.70 -1.28; O 130: -0.41 -0.70 2.44; Ga 59: 0.96 2.44 0.13; O 154: 2.02 1.42 -0.99; O 134: 1.22 1.59 1.87; O 171: 2.40 -1.19 0.88; O 123: -0.76 2.73 0.90; O 89: 1.12 -2.55 -1.13; In 43: 1.66 -0.31 2.67; O 176: -1.32 -1.79 -2.26; O 178: -2.90 -1.24 0.48; O 146: 0.58 0.15 -3.25; Ga 65: -2.81 -1.17 -1.38; O 117: -0.17 3.16 -1.60; In 22: -0.90 1.69 -3.08; O 129: -2.14 1.61 2.76; Ga 64: -0.28 -3.39 -1.99", "about_this_form": ["This form came from a search for H on metal, which usually isn't the lowest at this charge: in r²SCAN a hydroxyl beside a metal–metal bond is often lower.", "The film doesn't go back once this defect is undone, so its changes include a lasting rearrangement."], "nuclei": [{"nucleus": "²H of atom 180", "is": "an H on metal", "neighbours_(and_how_many_O_each_metal_has)": "In at 1.85 Å (5 O), In at 1.94 Å (6 O); nearest O at 2.44 and 2.57 Å", "C_Q_MHz": {"r²SCAN": 0.074, "LAK": 0.076, "HSE06": 0.076}, "η": {"r²SCAN": 0.07, "LAK": 0.07, "HSE06": 0.07}}, {"nucleus": "¹⁷O of atom 134", "is": "the most changed O within 4 Å", "neighbours_(and_how_many_O_each_metal_has)": "Ga at 1.95 Å (5 O), In at 2.11 Å (6 O), In at 2.22 Å (6 O), In at 2.26 Å (6 O)", "from_the_defect_Å": 2.74, "in_the_perfect_film": "Ga at 1.90 Å (5 O), In at 2.17 Å (6 O), In at 2.20 Å (6 O), In at 2.36 Å (6 O)", "moved_from_there_Å": 1.69, "in_the_perfect_film_in_r²SCAN": {"C_Q_MHz": -1.4, "η": 0.67}, "C_Q_MHz": {"r²SCAN": 1.89, "LAK": 1.83, "HSE06": 1.91}, "η": {"r²SCAN": 0.98, "LAK": 0.99, "HSE06": 0.97}}, {"nucleus": "¹¹⁵In of atom 0", "is": "the nearest metal to an H on metal", "neighbours": "O at 2.06, 2.11, 2.15, 2.37 and 2.57 Å; H at 1.85 Å; nearest metal Ga at 3.28 Å", "from_the_defect_Å": 1.85, "in_the_perfect_film": "O at 2.08, 2.13, 2.19, 2.20, 2.36 and 2.41 Å; nearest metal Ga at 3.10 Å", "moved_from_there_Å": 0.24, "in_the_perfect_film_in_r²SCAN": {"C_Q_MHz": 313, "η": 0.79}, "C_Q_MHz": {"r²SCAN": 282, "LAK": 280, "HSE06": 294}, "η": {"r²SCAN": 0.73, "LAK": 0.71, "HSE06": 0.75}}], "other_atoms_within_4_Å": {"columns": "the atom (and its neighbours), its distance from the defect in Å, C_Q in MHz in the perfect film in r²SCAN, the same here in r²SCAN, LAK and HSE06, and η here in r²SCAN", "rows": ["In 31 (6 O and 1 H, was 6 O) 1.94 136 -125 -124 -130 0.76", "O 93 (In3Ga) 2.44 -1.25 1.85 1.91 1.84 0.79", "O 130 (In2Ga) 2.57 5.06 5.16 4.75 5.45 0.45", "Ga 59 (5 O) 2.62 15.1 -19.1 -19.4 -19.7 0.40", "O 154 (In2Ga) 2.66 4.71 5.51 5.10 5.78 0.52", "O 171 (In3Ga) 2.82 2.89 3.04 2.91 3.13 0.34", "O 123 (In3Ga, was In2Ga) 2.97 4.73 -2.15 -2.01 -2.28 0.52", "O 89 (In2Ga) 3.01 5.30 5.31 4.86 5.62 0.11", "In 43 (6 O) 3.16 336 137 135 145 0.67", "O 176 (InGa2) 3.17 5.77 5.21 4.97 5.36 0.68", "O 178 (In2Ga) 3.19 3.57 3.60 3.38 3.70 0.64", "O 146 (In4) 3.30 2.80 -2.37 -2.30 -2.45 0.94", "Ga 65 (5 O) 3.34 -26.7 -23.5 -23.6 -24.4 0.33", "O 117 (In3Ga) 3.54 -1.64 -2.57 -2.45 -2.71 0.50", "In 22 (6 O) 3.63 -94 91 90 96 0.56", "O 129 (In4) 3.84 2.11 1.94 1.88 2.00 0.76", "Ga 64 (6 O) 3.94 -13.0 -12.8 -13.0 -13.0 0.78"]}, "run_times": ["r²SCAN ground state, with core levels and field gradients, in VASP, 2 runs (180 to 181 atoms): 665 to 1,109 s each on 16 vCPUs (AMD EPYC).", "LAK ground state, with core levels and field gradients, in VASP (181 atoms): 920 s on 16 vCPUs (AMD EPYC).", "HSE06 ground state, with core levels and field gradients, in VASP (181 atoms): 3,613 s on 16 vCPUs (AMD EPYC)."]}